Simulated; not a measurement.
{"formula": "Sr3CaMnTi3O12", "space_group": "Pma2", "property": "refractive index and optical absorption", "method": {"name": "r²SCAN+U by independent particles, moved to HSE06's gap, without excitons, local fields, phonons or spin–orbit coupling", "program": "dft", "known_error": "We have no test on magnets, and in our tests on 54 other crystals with direct gaps over 1.2 eV, it missed the refractive index measured below the gap by 3% on average."}, "notes": ["In a magnet one shift for all transitions is crude, and those within an ion's own shell, which colour many such crystals, are missing.", "The onsets share the error of HSE06's gap. In our tests on 44 magnetic insulators of 3d metals, HSE06 missed the measured gap, mostly an edge of absorption, by 0.7 eV on average, and was usually too wide.", "The remaining notes are on the crystal's structure and ground state.", "In our tests on oxides, the gap in r²SCAN with a U missed measured ones by 0.5 eV on average, and was about as often too wide as too narrow.", "r²SCAN+U can choose the wrong magnetic order, or give one to a crystal that really has none."], "structure": {"cell": {"a": 7.704, "b": 7.701, "c": 7.779}, "sites": [["Sr", "2c", 0.25, 0.2474, 0], ["Sr", "2c", 0.25, 0.2468, 0.492], ["Sr", "2c", 0.25, 0.7526, 0.4932], ["Ca", "2c", 0.25, 0.7546, 0.0024], ["Mn", "2a", 0, 0, 0.2454], ["Ti", "2a", 0, 0, 0.7498], ["Ti", "2b", 0, 0.5, 0.2451], ["Ti", "2b", 0, 0.5, 0.7489], ["O", "2a", 0, 0, 0.4916], ["O", "2a", 0, 0, 1.0009], ["O", "2b", 0, 0.5, 0.4952], ["O", "2b", 0, 0.5, 0.9968], ["O", "2c", 0.25, 0.5252, 0.24], ["O", "2c", 0.25, 0.4629, 0.7443], ["O", "2c", 0.25, 0.9695, 0.2389], ["O", "2c", 0.25, 1.0354, 0.7453], ["O", "4d", 0.0389, 0.751, 0.7541], ["O", "4d", -0.023, 0.7549, 0.2457]], "relaxed_in": "r²SCAN+U (U = 1.7 eV on Mn and 1.4 eV on Ti)", "starting_structure": "a calculated one from the Materials Project"}, "values": {"refractive_index_at_long_wavelengths": 2.28, "electronic_permittivity": 5.2, "refractive_index_at_589_nm": 2.4, "refractive_index_at_589_nm_by_polarisation": {"along a": 2.44, "along b": 2.38, "along c": 2.38}, "birefringence_at_long_wavelengths": 0.033, "birefringence_at_589_nm": 0.068, "abbe_number": null, "onset_of_direct_absorption_at_1_per_μm_eV": 2.81, "onset_above_band_gap_eV": 0.36, "onset_of_direct_absorption_at_10_per_μm_eV": 3.77, "direct_absorption_at_589_nm_per_μm": 0, "efficiency_of_an_ideal_solar_cell_0.5_μm_thick_by_direct_absorption_percent": 6.2}, "ground_state": {"method": "r²SCAN+U", "program": "dft", "energy_above_hull_meV_per_atom": 18, "magnetic_order": "antiferromagnetic"}, "notes_on_the_results": {"notes": ["Every transition is moved up by 1.06 eV, which makes the least direct gap 2.46 eV, as in HSE06. That is also its band gap, to within 0.02 eV. The calculated cell, of 80 atoms, is nearly 16 copies of a smaller one, whose bands it folds together, so the least direct gap here may be an indirect gap of that smaller cell.", "The transition across r²SCAN+U's least direct gap is forbidden or nearly so: its Kane energy 2|p|²/m is under 0.01 eV. The first transition at that point whose mean Kane energy is 1 eV or more lies 1.42 eV higher.", "Direct absorption that is under 1 per μm, but can still matter in a thick piece, begins at the least direct gap of 2.46 eV.", "Some polarisation reaches 1 per μm at 2.77 eV, and at 3.19 eV all of them do, a spread of 0.43 eV. By axis, it is first reached at 2.77 eV along a, 3.16 eV along b and 3.19 eV along c.", "Up to 9 eV, the mean ε₂, smoothed by 0.1 eV, has peaks of 1.3 at 3.3 eV and 8.3 at 5.9 eV.", "The mean index rises by 0.1171 from 656 to 486 nm, for an Abbe number of 12.0, which doesn't count, since the crystal absorbs at or near those wavelengths.", "Sunlight (AM1.5G) offers 6.8 mA/cm² above the band gap of 2.45 eV, of which a film 500 nm thick on a mirror, with no reflection at its front, absorbs 3.1. With only the radiative loss of a perfect absorber with that gap, a film's efficiency would be 6.2%."]}, "run_times": {"this_property": ["HSE06 single point with band energies (80 atoms, 8 k-points, bands at 1 k-point, spin-polarised): 2.9 min on 32 vCPUs (AMD EPYC).", "r²SCAN+U single point with independent-particle optics (80 atoms, 48 k-points, 12-point k-mesh for the optics, 696 bands, k·p interpolation between the k-points, spin-polarised): 6.0 min on 16 vCPUs (AMD EPYC).", "r²SCAN+U single point with independent-particle optics (80 atoms, 48 k-points, 1 k-point for the optics, 258 empty bands, spin-polarised): 5.4 min on 16 vCPUs (AMD EPYC).", "Together these used 4.6 vCPU-hours."]}}